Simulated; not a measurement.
{"formula": "Ti5Nb3", "space_group": "Pmm2", "property": "Bader charges", "method": {"name": "r²SCAN, with Bader's analysis of the density", "program": "our DFT code", "known_error": "In our tests on over 100 crystals, our DFT code's and VASP's mean charges of an element differed by 0.01 e in the median, and by about 0.3 e at most, in perchlorates, where our DFT code's match a calculation with all the electrons."}, "notes": ["Sites are numbered by element in the order of the structure's list, and are given only where an element's atoms differ by 0.05 e or more.", "A Bader charge is not an oxidation state: in a salt it's usually smaller, and in an alloy it also counts how the atoms share the space.", "Our own script averages the atoms' charges, and gives any maximum of the density on a bond between two like atoms of a non-metal or metalloid to those atoms.", "Electrons between the atoms, as in an electride, count as an atom's unless the density has a maximum there."], "caution": "The crystal's structure or ground state is in some doubt; see the notes after the results.", "values": {"mean_charges_e": {"Ti": 0.45, "Nb": -0.76}, "charges_of_unlike_sites_e": {"Ti1": 0.48, "Ti2": 0.46, "Ti3": 0.54, "Ti4": 0.4, "Nb1": -0.71, "Nb2": -0.78}, "mean_basin_volumes_Å3": {"Ti": 15.1, "Nb": 22.0}}, "structure": {"cell": {"a": 3.283, "b": 6.551, "c": 6.576}, "sites": [["Ti", "1a", 0, 0, 0], ["Ti", "1a", 0, 0, 0.4697], ["Ti", "1b", 0, 0.5, 0.4835], ["Ti", "2h", 0.5, 0.2474, 0.7394], ["Nb", "1b", 0, 0.5, 0.9874], ["Nb", "2h", 0.5, 0.2557, 0.2321]], "relaxed_in": "r²SCAN", "starting_structure": "a calculated one from the Alexandria database"}, "ground_state": {"method": "r²SCAN", "program": "our DFT code", "energy_above_hull_meV_per_atom": 54, "magnetic_order": "antiferromagnetic"}, "notes_on_the_results": {"notes": ["The remaining notes are on the crystal's structure and ground state.", "Only some starts reach its moments, and DFT often gives such a metal moments that the real one lacks, so this one's may not be real."]}, "run_times": {"this_property": ["Our DFT code, r²SCAN single point with Bader charges (16 atoms, 320 k-points, spin-polarised): 2.3 min on 16 vCPUs (AMD EPYC)."]}}